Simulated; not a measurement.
{"formula": "C13H16O3", "space_group": "P2_1", "property": "electric field gradients and quadrupole couplings", "method": {"name": "r²SCAN+rVV10", "program": "dft", "known_error": "In our tests on 74 crystals, 83 quadrupole couplings of various elements lay typically 10% from the measured ones, and within 25% four times in five, though small ones can be far off."}, "notes": ["The gradients are for atoms at rest. Vzz is the tensor's principal value of largest size. A coupling is the size of eQVzz/h, for the isotope's tabulated quadrupole moment Q (Stone, IAEA, INDC(NDS)-0833, 2021). A site's number counts its element's sites in the structure's order.", "Our tests had no ²H. Where water or a CH₃, NH₃ or NH₄ group turns, a measured coupling is an average, and can be far smaller.", "The remaining notes are on the crystal's structure and ground state.", "In a crystal of molecules, the gap in r²SCAN+rVV10 was typically 35 to 45% narrower than by G₀W₀ in our tests."], "caution": "Some of these results are doubtful; see the notes after them.", "structure": {"cell": {"a": 8.067, "b": 6.196, "c": 10.927, "beta": 97.07}, "sites": [["C", "2a", 0.0351, 0.0043, 0.4463], ["C", "2a", 0.1188, 0.1884, 0.2589], ["C", "2a", 0.1686, 0.0263, 0.3611], ["C", "2a", 0.1896, 0.8677, 0.9802], ["C", "2a", 0.192, 0.8014, 0.3064], ["C", "2a", 0.2234, 1, 0.8834], ["C", "2a", 0.2641, 0.6655, 0.9963], ["C", "2a", 0.2852, 0.9737, 0.5704], ["C", "2a", 0.3241, 0.0856, 0.4519], ["C", "2a", 0.3302, 0.9314, 0.8002], ["C", "2a", 0.3626, 0.0686, 0.6918], ["C", "2a", 0.3734, 0.5965, 0.915], ["C", "2a", 0.405, 0.7285, 0.8178], ["H", "2a", 0.0011, 0.1387, 0.2065], ["H", "2a", 0.0753, 0.7458, 0.2549], ["H", "2a", 0.1011, 0.3491, 0.2951], ["H", "2a", 0.104, 0.9229, 0.0427], ["H", "2a", 0.1661, 0.1586, 0.8721], ["H", "2a", 0.2147, 0.1957, 0.1965], ["H", "2a", 0.2316, 0.6811, 0.3769], ["H", "2a", 0.238, 0.5619, 0.0717], ["H", "2a", 0.2593, 0.3765, 0.5009], ["H", "2a", 0.2869, 0.8119, 0.2435], ["H", "2a", 0.3164, 0.8024, 0.5667], ["H", "2a", 0.3171, 0.233, 0.7014], ["H", "2a", 0.4375, 0.0158, 0.4237], ["H", "2a", 0.4341, 0.4404, 0.9282], ["H", "2a", 0.489, 0.6739, 0.7538], ["H", "2a", 0.4968, 0.0764, 0.6857], ["O", "2a", 0.1153, 0.4992, 0.583], ["O", "2a", 0.1021, 0.9834, 0.5635], ["O", "2a", 0.3522, 0.309, 0.465]], "relaxed_in": "r²SCAN+rVV10", "starting_structure": "a measured one from the Crystallography Open Database"}, "values": {"sites": {"C1": {"Vzz_1e21_V_per_m2": -3.92, "asymmetry": 1.0}, "C2": {"Vzz_1e21_V_per_m2": 1.09, "asymmetry": 0.36}, "C3": {"Vzz_1e21_V_per_m2": 0.57, "asymmetry": 0.81}, "C4": {"Vzz_1e21_V_per_m2": 2.94, "asymmetry": 0.15}, "C5": {"Vzz_1e21_V_per_m2": 1.11, "asymmetry": 0.08}, "C6": {"Vzz_1e21_V_per_m2": 2.64, "asymmetry": 0.25}, "C7": {"Vzz_1e21_V_per_m2": 2.75, "asymmetry": 0.2}, "C8": {"Vzz_1e21_V_per_m2": 4.99, "asymmetry": 0.16}, "C9": {"Vzz_1e21_V_per_m2": 3.09, "asymmetry": 0.49}, "C10": {"Vzz_1e21_V_per_m2": 2.87, "asymmetry": 0.38}, "C11": {"Vzz_1e21_V_per_m2": -0.9, "asymmetry": 0.8}, "C12": {"Vzz_1e21_V_per_m2": 3.13, "asymmetry": 0.09}, "C13": {"Vzz_1e21_V_per_m2": 2.67, "asymmetry": 0.25}, "H1": {"Vzz_1e21_V_per_m2": 2.77, "asymmetry": 0.03, "isotope": "2H", "quadrupole_coupling_size_MHz": 0.192, "highest_NQR_line_MHz": 0.145}, "H2": {"Vzz_1e21_V_per_m2": 2.8, "asymmetry": 0.03, "isotope": "2H", "quadrupole_coupling_size_MHz": 0.193, "highest_NQR_line_MHz": 0.146}, "H3": {"Vzz_1e21_V_per_m2": 2.84, "asymmetry": 0.05, "isotope": "2H", "quadrupole_coupling_size_MHz": 0.196, "highest_NQR_line_MHz": 0.15}, "H4": {"Vzz_1e21_V_per_m2": 2.89, "asymmetry": 0.06, "isotope": "2H", "quadrupole_coupling_size_MHz": 0.2, "highest_NQR_line_MHz": 0.153}, "H5": {"Vzz_1e21_V_per_m2": 2.88, "asymmetry": 0.07, "isotope": "2H", "quadrupole_coupling_size_MHz": 0.199, "highest_NQR_line_MHz": 0.152}, "H6": {"Vzz_1e21_V_per_m2": 2.79, "asymmetry": 0.04, "isotope": "2H", "quadrupole_coupling_size_MHz": 0.193, "highest_NQR_line_MHz": 0.147}, "H7": {"Vzz_1e21_V_per_m2": 2.77, "asymmetry": 0.04, "isotope": "2H", "quadrupole_coupling_size_MHz": 0.192, "highest_NQR_line_MHz": 0.146}, "H8": {"Vzz_1e21_V_per_m2": 2.89, "asymmetry": 0.06, "isotope": "2H", "quadrupole_coupling_size_MHz": 0.2, "highest_NQR_line_MHz": 0.153}, "H9": {"Vzz_1e21_V_per_m2": 3.31, "asymmetry": 0.17, "isotope": "2H", "quadrupole_coupling_size_MHz": 0.229, "highest_NQR_line_MHz": 0.181}, "H10": {"Vzz_1e21_V_per_m2": 2.78, "asymmetry": 0.03, "isotope": "2H", "quadrupole_coupling_size_MHz": 0.192, "highest_NQR_line_MHz": 0.146}, "H11": {"Vzz_1e21_V_per_m2": 2.64, "asymmetry": 0.04, "isotope": "2H", "quadrupole_coupling_size_MHz": 0.182, "highest_NQR_line_MHz": 0.139}, "H12": {"Vzz_1e21_V_per_m2": 2.69, "asymmetry": 0.04, "isotope": "2H", "quadrupole_coupling_size_MHz": 0.186, "highest_NQR_line_MHz": 0.141}, "H13": {"Vzz_1e21_V_per_m2": 2.65, "asymmetry": 0.08, "isotope": "2H", "quadrupole_coupling_size_MHz": 0.183, "highest_NQR_line_MHz": 0.141}, "H14": {"Vzz_1e21_V_per_m2": 2.84, "asymmetry": 0.06, "isotope": "2H", "quadrupole_coupling_size_MHz": 0.196, "highest_NQR_line_MHz": 0.15}, "H15": {"Vzz_1e21_V_per_m2": 2.88, "asymmetry": 0.06, "isotope": "2H", "quadrupole_coupling_size_MHz": 0.199, "highest_NQR_line_MHz": 0.153}, "H16": {"Vzz_1e21_V_per_m2": 2.73, "asymmetry": 0.02, "isotope": "2H", "quadrupole_coupling_size_MHz": 0.188, "highest_NQR_line_MHz": 0.142}, "O1": {"Vzz_1e21_V_per_m2": -13.4, "asymmetry": 0.22, "Vzz_axis": "at 89° to its shortest bond (to C)", "isotope": "17O", "quadrupole_coupling_size_MHz": 8.28, "highest_NQR_line_MHz": 2.46}, "O2": {"Vzz_1e21_V_per_m2": 13.7, "asymmetry": 0.45, "Vzz_axis": "at 36° to its shortest bond (to C)", "isotope": "17O", "quadrupole_coupling_size_MHz": 8.5, "highest_NQR_line_MHz": 2.46}, "O3": {"Vzz_1e21_V_per_m2": -16.1, "asymmetry": 0.98, "isotope": "17O", "quadrupole_coupling_size_MHz": 9.98, "highest_NQR_line_MHz": 2.65}}}, "ground_state": {"method": "r²SCAN+rVV10", "program": "dft", "energy_above_hull_meV_per_atom": 141, "magnetic_order": "none"}, "notes_on_the_results": {"notes": ["By Löwdin's projections, O1's p orbital along the axis of Vzz holds 1.80 electrons, and the two across it 1.49 each on average; O2's p orbital along the axis of Vzz holds 1.29 electrons, and the two across it 1.69 each on average; O3's p orbital along the axis of Vzz holds 1.91 electrons, and the two across it 1.51 each on average. These counts move charge from anions to cations, so they compare only between sites with like neighbours, and to about 0.03 electron. In our tests such counts followed large changes of a gradient, but not always those of about 10%.", "Where the asymmetry is near 1, Vzz's sign and axis say little.", "The remaining notes are on the crystal's structure and ground state.", "Its volume ends 6% smaller than in the measured structure from which it began. The calculation leaves out thermal and zero-point expansion."]}, "run_times": {"this_property": ["r²SCAN+rVV10 single point with electric field gradients (64 atoms, 72 k-points): 23 s on 16 vCPUs (AMD EPYC).", "r²SCAN+rVV10 single point (64 atoms, 72 k-points): 30 s on 16 vCPUs (AMD EPYC).", "Together these used 14 vCPU-minutes."]}}